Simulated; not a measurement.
{"formula": "Mn2N", "space_group": "Pbcn", "property": "magnetic ground state among collinear orders", "method": {"name": "r²SCAN", "program": "dft", "known_error": "On metals of V to Ni other than oxides and halides in our tests, it told rightly whether a magnet has a net moment or is an antiferromagnet in 82 of 96, made strong magnets' net moments 14% too large on average, and gave moments to 13 of 22 that have no magnetic order."}, "notes": ["The moments are spins alone, and a site's is that within a sphere whose radius is about 0.4 of its atom's shortest bond.", "r²SCAN can give a metal moments that are too large, or that the real one lacks, and can choose the wrong order.", "r²SCAN's large moments on Mn made several metals' volumes over 5% too large in our tests."], "caution": "Some of these results are doubtful; see the notes after them.", "values": {"magnetic_order": "antiferromagnetic", "kind_of_order_is_decided_in_this_method": true, "net_moment_μB_per_formula_unit": 0.0, "site_moments_μB": {"Mn": [3.2, -3.2, 3.07, -3.07], "N": [0.04, -0.04]}, "list_of_orders": [{"order": "the ground state's order (spins opposed in all of the Mn–Mn pairs at 2.81 Å, half of the other Mn–Mn pairs at 2.85 Å, 2/3 of the bridged Mn–Mn pairs at 2.86 Å, none at 4.04 Å and none of the Mn–Mn pairs at 4.10 Å)", "energy_meV_per_magnetic_atom": -267}, {"order": "spins opposed in all of the Mn–Mn pairs at 2.81 Å, none of the other Mn–Mn pairs at 2.85 Å, 1/3 of the bridged Mn–Mn pairs at 2.86 Å, half at 4.04 Å and none of the Mn–Mn pairs at 4.10 Å", "energy_meV_per_magnetic_atom": -255}, {"order": "spins opposed in none of the Mn–Mn pairs at 2.81 Å, all of the other Mn–Mn pairs at 2.85 Å, 2/3 of the bridged Mn–Mn pairs at 2.86 Å, none at 4.04 Å and none of the Mn–Mn pairs at 4.10 Å", "energy_meV_per_magnetic_atom": -246}, {"order": "spins opposed in all of the Mn–Mn pairs at 2.81 Å, none of the other Mn–Mn pairs at 2.85 Å, 1/3 of the bridged Mn–Mn pairs at 2.86 Å, all at 4.04 Å and all of the Mn–Mn pairs at 4.10 Å", "energy_meV_per_magnetic_atom": -188}, {"order": "parallel spins", "energy_meV_per_magnetic_atom": 0}]}, "structure": {"cell": {"a": 4.64, "b": 5.755, "c": 4.985}, "sites": [["Mn", "8d", 0.2473, 0.1255, 0.0874], ["N", "4c", 0, 0.3705, 0.25]], "relaxed_in": "r²SCAN", "starting_structure": "a calculated one from the Materials Project"}, "measured": ["The measured magnetic order is antiferromagnetic (quoted by Chen et al., ACS Nano, 2025).", "A real order can be non-collinear, or repeat over a longer distance than any of the few arrangements that are calculated."], "ground_state": {"method": "r²SCAN", "program": "dft", "energy_above_hull_meV_per_atom": 38}, "notes_on_the_results": {"notes": ["By their coarse meshes of k-points, the list's energies can be several meV off.", "Another structure of this formula, one built by analogy in space group P4_2/mnm, lies 33 meV per atom below the crystal.", "Spins are opposed in all of the Mn–Mn pairs at 2.81 Å and in 7/11 at 2.87 Å. The pairs that N bridges at over 140° are Mn–N–Mn at 4.04 Å (179°) and 4.10 Å (179°), all parallel.", "This is the lowest state found from 49 collinear starts. The list's distances and energies, per Mn, are from rougher runs with fewer k-points, on one structure close to the final one. With the two compared states relaxed and with the full k-points, this state lies 184 meV per Mn below parallel spins. The list leaves out further states, from −231 up.", "By our own fit to the orders' energies, the couplings compete. So a non-collinear order, which this search leaves out, is likely to be lower.", "In its magnetic order, a distortion strains the crystal by up to 0.3% and shifts atoms by up to 0.04 Å, which is averaged out in the structure that is given. Before that averaging, half of Mn has 3 N (1 at 2.01, 1 at 2.02 and 1 at 2.06 Å) and half has 3 N (1 at 1.96, 1 at 2.04 and 1 at 2.08 Å)."]}}